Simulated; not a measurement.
{"defect": "interstitial H", "place": "1.1 Å into the amorphous Al₂O₃ from interface 2, the lower cation-terminated (001) face of In₀.₅Ga₀.₅As under Al₂O₃", "stack": "Al₂O₃ on cation-terminated In₀.₅Ga₀.₅As(001)", "series": ["interstitial H in a stack of Al₂O₃ on cation-terminated In₀.₅Ga₀.₅As(001), by its depth at interface 2, the lower cation-terminated (001) face of In₀.₅Ga₀.₅As under Al₂O₃"], "model": "The clean cell has 262 atoms and is 11.8 × 11.7 Å in the plane. It repeats 19 Å of In₀.₅Ga₀.₅As and 13 Å of amorphous Al₂O₃, with no vacuum. The cell is a periodic stack of 19 Å of In₀.₅Ga₀.₅As(001), at its own r²SCAN lattice in the plane, and 13 Å of amorphous Al₂O₃, of about 3.2 g/cm³. The alloy is ordered, with In and Ga in alternate planes that are normal to the interface. The channel's two faces have 19 In–O, 14 Ga–O and 2 Ga–H bonds. The film has just enough oxygen to close every shell. The learned potentials NEP89 and PET-MAD melted the film and cooled it over about 140 ps, with restraints that kept the faces' chosen bonds, the layers and a small dipole, and kept it from crystallising. It was chosen from several such quenches for a clean gap and a weak field in the channel, in r²SCAN. r²SCAN made and undid 12 defects in it, to let it settle, and relaxed its atoms and its period. A real interface has many local structures, and this is only one model. The disorder of so small a cell leaves a built-in field of about 0.5 V/nm in the film, in HSE06, which shifts its levels with depth.", "method": "Plane-wave PAW DFT in our DFT code, with waves that fade out about a cutoff of 510 eV and end at 561, the one k-point (¼, ¼, ¼) and 0.01 eV of Gaussian smearing. The meta-GGA r²SCAN and the screened hybrid HSE06 each relaxed all the atoms, at a fixed lattice. The learned potential PET-MAD, which knows no charge, relaxed 74 starts near this site and proposed 31 forms. Rough neutral single points, and then the relaxed states' orbitals, suggested which charges could be stable with the Fermi level between about -1.6 and 2.5 eV on HSE06's scale below. No charge past ±4 was tried, nor past ±2 in a cell that differs from the clean one only by an O atom or an added H. r²SCAN relaxed the likeliest forms, and some that were built by rule, with the charge +1, 0 or −1. In each charge that it held, it also relaxed any new form among the lowest two that another learned potential found from those forms and 32 or more distortions. That search had two rounds, whose starts and forms are counted together, repeats included. The second had more and other distortions, and handed up to twice as many forms to r²SCAN. HSE06 relaxed the lowest of them and further starts, with the charge +1, 0 or −1. Each charge's lowest state was then solved again, in every functional, with a free spin and a search for lower electronic states. A charge counts only if it stays at the defect. Its periodic images are removed by this study's own solution of Komsa and Pasquarello's model, with a Gaussian charge and a fitted dipole between layers of calculated permittivity, lined up at the far atoms. As a check, HSE06 relaxed each state again in a cell of twice the area, without that search. A layer's band edges are calculated apart, in the same functional on a k-mesh, and lined up by the potential at its inner atoms. They are the bulk material's, and lack a thin layer's confinement, though a monolayer's are those of the lone sheet. A crystal's have r²SCAN's shift from spin–orbit coupling, which nothing else has, and a glass's lie in the tails of its bands. No energy has vibrations or temperature.", "known_errors": "Against 10 measured levels of dangling bonds at Si and SiC under SiO₂, HSE06 was 0.58 eV off on average (28% of the gap). That failed our check, as it did no better between like cases than predicting no change. On Si its +1/0 levels were on average 0.31 eV too low (28%), and its 0/−1 levels 0.13 eV too high (12%). On SiC those of a C adatom over a second-layer C, which may not be the measured centre, were 2.01 eV too high (62%). Against 46 measured levels of main-group defects in bulk crystals, placed in the middle of such stacks' channels, HSE06 gave a value for 43, and was 0.13 eV off on average (7% of the gap). That missed our marks, but beat predicting no change between like cases. Against 24 measured levels of transition metals placed likewise, HSE06 was 0.18 eV off on average (13% of the gap). That passed our check. Against 9 measured levels in insulators, which are less surely assigned, HSE06 gave a value for 7, and was 0.54 eV off on average (8% of the insulator's calculated gap), mostly too low. That missed our marks, but beat predicting no change between like cases. Against 36 measured valence offsets at insulators, HSE06 was 0.73 eV off on average (36% of their size), mostly too low. That missed our marks, but beat predicting no change between like cases. HSE06's isotropic hyperfine couplings were a median of 22% from 9 measured ones. That missed our marks, but beat predicting no change between like cases. This stack's HSE06 barrier for holes from In₀.₅Ga₀.₅As into amorphous Al₂O₃, as a mean over its interfaces, is 0.50 eV (19%) under one laboratory's measurement. This stack's HSE06 barrier for electrons from the valence edge of In₀.₅Ga₀.₅As into amorphous Al₂O₃, as a mean over its interfaces, is 0.08 eV (2%) under the median of 2 laboratories' measurements. A 4×4 k-mesh moved r²SCAN's formation energies of seven defects by up to 0.03 eV (about 1%) in a stack on Si that is 12 Å wide, and a Si vacancy's by 0.18 eV (about 5%) in one of 11 Å. The search for forms had one round unless the method says two, and it can miss a lower one, above all in a glass. After one round, a harder search put some charge over 0.1 eV lower in r²SCAN in 18 of 70 random defects, by 0.55 eV on average (19% of those formation energies) and up to 1.3. After two, a third round did so in 8 of 50 others, by 0.47 eV on average (23% of those formation energies) and up to 1.0. A state with fewer than two unpaired electrons had our DFT code's light search for lower electronic states, and its standard one lowered none of 180 such states. In 139 defects, VASP's r²SCAN levels on the same structures differed by 0.02 eV on average (0.8% of the first layer's HSE06 gap).", "notes": ["In HSE06's charge +1 the stack has rebonded well beyond the defect, and an atom over 5 Å away has moved by over 1 Å. Its energy and levels include that rearrangement.", "In HSE06's charge 0 and −1 the H is no atom or hydride, but still a proton on an anion, and each electron beyond charge +1 lies on the stack's own atoms beside it.", "The defect may have further levels in its own layer's wider gap, since a charge whose orbital lies in the bands of In₀.₅Ga₀.₅As can't be kept on it here.", "At a level outside the gap of In₀.₅Ga₀.₅As, one of the two charges would in time give its carrier to those bands. It stays at the defect here, since this thin cell's gap is wider or its own atoms hold it."], "conventions": "Edges, levels and orbitals count from each functional's own valence edge of In₀.₅Ga₀.₅As, where that layer comes nearest to the defect. A formation energy has the Fermi level there, and exchanges atoms with H₂ molecules. Atoms keep their numbers in the clean stack. The near atoms' places count from the defect's centre, with z across the layers. Each is at its periodic image nearest that, so a bond may cross the cell's edge. An IAO charge is an atom's charge in our DFT code's intrinsic atomic orbitals. A distortion includes any shift of whole layers against each other, which so small a cell can exaggerate.", "band_edges_eV": {"HSE06": {"In₀.₅Ga₀.₅As": {"valence": 0.0, "conduction": 0.52}, "amorphous Al₂O₃": {"valence": -1.98, "conduction": 3.46}}, "HISS": {"In₀.₅Ga₀.₅As": {"valence": 0.0, "conduction": 0.84}, "amorphous Al₂O₃": {"valence": -2.47, "conduction": 4.04}}, "TASK": {"In₀.₅Ga₀.₅As": {"valence": 0.0, "conduction": 0.83}, "amorphous Al₂O₃": {"valence": -1.51, "conduction": 4.61}}, "r²SCAN": {"In₀.₅Ga₀.₅As": {"valence": 0.0, "conduction": 0.19}, "amorphous Al₂O₃": {"valence": -1.37, "conduction": 3.0}}, "G₀W₀ from HSE06, in the bulk crystal, on HSE06's scale, with no like correction to the defect's levels": {"known_error": "G₀W₀'s edges aren't shown to be better than the hybrids'. It has no vertex terms or vibrations, its gap of Si is 1.41 eV, or 26% over the 1.12 measured at room temperature, and a start from r²SCAN made seven crystals' gaps 6 to 15% narrower.", "In₀.₅Ga₀.₅As": {"valence": -0.53, "conduction": 0.14}}}, "lowest held charges as the Fermi level rises through the gap of In₀.₅Ga₀.₅As": {"HSE06": ["+1"], "HISS": ["+1"], "TASK": ["+1", "−1"], "r²SCAN": ["+1"]}, "charge_transition_levels": [{"charges": "+1/0", "eV": {"HSE06": 1.7, "HISS": 2.0, "TASK": 1.4}, "against In₀.₅Ga₀.₅As": {"over the conduction edge": ["HSE06", "HISS", "TASK", "r²SCAN"]}, "in_HSE06": {"both_charges_can_be_the_lowest": false, "mass_weighted_distortion_angstrom_root_u": 22.0, "that without the shift of the whole In₀.₅Ga₀.₅As against the rest": 18.6, "note": "The two charges differ in their bonds, so the distortion and any relaxation energy include that rebonding, which may have a barrier.", "from the edges of In₀.₅Ga₀.₅As, eV": {"over_valence": 1.7, "under_conduction": -1.18}, "from the edges of amorphous Al₂O₃, eV": {"over_valence": 3.68, "under_conduction": 1.76}, "at the fixed atoms of charge 0": {"vertical_level_eV": 0.3, "relaxation_energy_eV": 1.4}, "eV in a cell of twice the area": 1.7}}, {"charges": "+1/−1", "eV": {"HSE06": 0.91, "HISS": 1.08, "TASK": 0.73, "r²SCAN": 0.65}, "against In₀.₅Ga₀.₅As": {"over the conduction edge": ["HSE06", "HISS", "r²SCAN"], "in the gap": ["TASK"]}, "in_HSE06": {"both_charges_can_be_the_lowest": true, "mass_weighted_distortion_angstrom_root_u": 28.4, "that without the shift of the whole In₀.₅Ga₀.₅As against the rest": 22.7, "note": "The two charges differ in their bonds, so the distortion and any relaxation energy include that rebonding, which may have a barrier.", "from the edges of In₀.₅Ga₀.₅As, eV": {"over_valence": 0.91, "under_conduction": -0.39}, "from the edges of amorphous Al₂O₃, eV": {"over_valence": 2.89, "under_conduction": 2.55}, "eV in a cell of twice the area": 0.96}}, {"charges": "0/−1", "eV": {"HSE06": 0.12, "HISS": 0.17, "TASK": 0.05, "r²SCAN": -0.02}, "against In₀.₅Ga₀.₅As": {"in the gap": ["HSE06", "HISS", "TASK"], "under the valence edge": ["r²SCAN"]}, "in_HSE06": {"both_charges_can_be_the_lowest": false, "mass_weighted_distortion_angstrom_root_u": 14.9, "note": "The two charges differ in their bonds, so the distortion and any relaxation energy include that rebonding, which may have a barrier.", "from the edges of In₀.₅Ga₀.₅As, eV": {"over_valence": 0.12, "under_conduction": 0.4}, "from the edges of amorphous Al₂O₃, eV": {"over_valence": 2.1, "under_conduction": 3.34}, "eV in a cell of twice the area": 0.23}}], "U = E(q+1) + E(q−1) − 2E(q), in eV, by q": {"0": {"HSE06": -1.58, "HISS": -1.83, "TASK": -1.35}}, "charge_states": [{"charge": "+1", "formation_energy_eV": {"HSE06": -1.25, "HISS": -1.59}, "in_HSE06": {"net_spin_moment_mu_B": 0, "atoms": [{"atom": "H263", "bonds_angstrom": {"O128": 1.014}, "iao_charge": 0.39}, {"atom": "In3", "bonds_angstrom": {"O123": 2.027, "O118": 2.13, "As11": 2.589, "As14": 2.603}, "bond_angles_degrees": [92.3, 99.8, 111.5, 113.2, 115.8, 121.5], "iao_charge": 0.79, "iao_charge_in_the_clean_stack": 0.83}, {"atom": "O128", "bonds_angstrom": {"H263": 1.014, "Al140": 1.776, "Ga8": 1.896}, "bond_angles_degrees": [101.5, 124.0, 130.0], "iao_charge": -0.77, "iao_charge_in_the_clean_stack": -0.83}, {"atom": "O123", "bonds_angstrom": {"Al225": 1.723, "In3": 2.027}, "bond_angles_degrees": [118.6], "iao_charge": -0.89, "iao_charge_in_the_clean_stack": -0.87}, {"atom": "Al140", "bonds_angstrom": {"O169": 1.68, "O175": 1.744, "O178": 1.763, "O128": 1.776}, "bond_angles_degrees": [100.4, 104.0, 110.5, 112.0, 112.9, 117.6], "iao_charge": 1.35, "iao_charge_in_the_clean_stack": 1.31}, {"atom": "O169", "bonds_angstrom": {"Al140": 1.68, "Al237": 1.682}, "bond_angles_degrees": [115.2], "iao_charge": -0.94, "iao_charge_in_the_clean_stack": -0.91}, {"atom": "Al221", "bonds_angstrom": {"O240": 1.83, "O175": 1.834, "O228": 1.863, "O255": 1.922, "O194": 1.962}, "iao_charge": 1.28, "iao_charge_in_the_clean_stack": 1.29}, {"atom": "Al208", "bonds_angstrom": {"O240": 1.761, "O250": 1.806, "O204": 1.817, "O189": 1.857, "O239": 2.145}, "iao_charge": 1.33, "iao_charge_in_the_clean_stack": 1.31}], "new_bonds_angstrom": {"In3–O118": 2.13, "O128–H263": 1.01, "Al190–O228": 1.98, "Al208–O239": 2.15, "Al221–O255": 1.92}, "broken_bonds_angstrom": {"In3–O128": 3.73, "O123–Al140": 3.14, "O169–Al221": 3.39, "Al208–O255": 2.83}, "largest_move_of_a_host_atom_angstrom": {"within 5 Å": 1.15, "beyond": 1.12}, "included_correction_for_periodic_images_eV": 0.03, "near_atoms_angstrom": {"O117": [-0.88, -0.89, 0.43], "O169": [-0.12, 1.62, -1.24], "Al135": [-1.22, -1.33, -1.3], "Ga6": [0.34, -1.93, 1.46], "In7": [-2.18, 0.67, 1.31], "O253": [-0.49, -0.52, -2.77], "Al237": [0.27, 1.04, -2.77], "O227": [2.67, -1.05, -1.28], "O123": [2.81, 1.58, 0.07], "H263": [1.81, 2.68, 0.6], "O165": [-0.55, -2.9, -1.53], "Al140": [0.32, 3.21, -0.95], "Al225": [3.03, 0.69, -1.39], "O153": [-2.94, -0.87, -1.53], "O127": [-3.02, 1.64, -0.28], "O126": [1.74, -2.94, 0.5], "As14": [1.59, -0.47, 3.08], "O128": [1.09, 3.4, 0.64], "In3": [3.48, 0.79, 1.8], "O175": [-1.18, 4.1, -1.08], "O194": [-2.71, 2.14, -2.9], "O118": [4.31, -1.03, 1.07], "O178": [1.55, 3.93, -1.99], "Ga8": [0.26, 4.21, 2.14], "O204": [0.44, 1.89, -4.32], "Al221": [-2.08, 3.98, -2.67], "O240": [-0.53, 4.24, -3.6], "O228": [-3.6, 4.49, -1.71], "Al208": [-0.36, 3.33, -5.1], "As11": [4.85, 2.38, 3.32], "O239": [1.69, 3.95, -4.95], "O189": [-1.37, 2.18, -6.15], "O255": [-2.96, 4.16, -4.37], "O250": [-0.54, 4.42, -6.52]}}, "change of HSE06's formation energy in a cell of twice the area, eV": 0.03, "higher_forms_without_the_electronic_search": {"r²SCAN": [{"eV_higher": 0.31, "net_spin_moment_mu_B": 0, "new_bonds_angstrom": {"In3–O118": 2.18, "O169–H263": 1.03, "O175–Al187": 2.26, "Al190–O228": 1.91, "O215–Al221": 2.11, "Al221–O255": 1.97}, "broken_bonds_angstrom": {"In3–O128": 3.33, "Al140–O175": 3.21, "O169–Al221": 3.34}}, {"eV_higher": 0.4, "net_spin_moment_mu_B": 0, "new_bonds_angstrom": {"In3–O118": 2.22, "O169–H263": 0.99, "Al190–O228": 2.0, "O215–Al221": 1.97, "Al221–O255": 2.04}, "broken_bonds_angstrom": {"In3–O128": 3.55, "O123–Al140": 2.89, "O165–Al213": 2.75, "O169–Al221": 3.33, "O194–Al221": 2.49}}, {"eV_higher": 0.51, "net_spin_moment_mu_B": 0, "new_bonds_angstrom": {"O169–H263": 0.98, "Al190–O228": 2.11, "Al221–O255": 2.24}, "broken_bonds_angstrom": {"O169–Al221": 3.04}}, {"eV_higher": 0.68, "net_spin_moment_mu_B": 0, "new_bonds_angstrom": {"O169–H263": 0.98}, "broken_bonds_angstrom": {"O169–Al221": 2.96}}, {"eV_higher": 0.84, "net_spin_moment_mu_B": 0, "new_bonds_angstrom": {"O127–H263": 1.01}, "broken_bonds_angstrom": {"O165–Al213": 2.71}}, {"eV_higher": 1.07, "net_spin_moment_mu_B": 0, "new_bonds_angstrom": {"O123–H263": 0.97}, "broken_bonds_angstrom": {"O123–Al140": 2.32}}]}}, {"charge": "0", "formation_energy_eV": {"HSE06": 0.45, "HISS": 0.41, "r²SCAN": 0.51}, "in_HSE06": {"net_spin_moment_mu_B": 1, "atoms": [{"atom": "H263", "bonds_angstrom": {"O117": 0.965}, "iao_charge": 0.4}, {"atom": "In7", "bonds_angstrom": {"O127": 2.114, "As10": 2.687, "As15": 2.707}, "bond_angles_degrees": [106.2, 112.3, 113.2], "iao_charge": 0.44}, {"atom": "O117", "bonds_angstrom": {"H263": 0.965, "Al135": 1.825, "Ga6": 1.969}, "bond_angles_degrees": [112.9, 113.6, 129.8], "iao_charge": -0.73, "iao_charge_in_the_clean_stack": -0.81}], "new_bonds_angstrom": {"O117–H263": 0.97}, "broken_bonds_angstrom": {"In7–O117": 3.15}, "largest_move_of_a_host_atom_angstrom": {"within 5 Å": 0.63, "beyond": 0.3}, "hirshfeld_spins": {"In7": 0.4, "As10": 0.11, "As15": 0.1}, "hyperfine_couplings_MHz": [{"atom": "In7", "isotope": "In-115", "isotropic": 4839.1, "principal_values": [4736.7, 4738.5, 5042.2]}, {"atom": "As10", "isotope": "As-75", "isotropic": 255.4, "principal_values": [218.4, 225.7, 322.0]}, {"atom": "As15", "isotope": "As-75", "isotropic": 235.8, "principal_values": [203.9, 207.8, 295.9]}, {"atom": "Ga20", "isotope": "Ga-69", "isotropic": 158.7, "principal_values": [149.6, 150.9, 175.7]}], "localised_orbitals": [{"eV": 0.41, "spin": "up", "filling": 1.0, "share_on_the_near_atoms": 0.47, "largest_shares": {"In7": 0.34, "As10": 0.11, "As15": 0.1}}], "included_correction_for_periodic_images_eV": -0.01, "near_atoms_angstrom": {"H263": [0.0, 0.0, 0.0], "O117": [-0.3, -0.92, 0.03], "Al135": [-1.05, -1.49, -1.54], "O169": [-0.25, 1.79, -1.59], "Ga6": [0.53, -1.95, 1.48], "O123": [2.27, 1.51, -0.36], "O253": [-0.34, -0.6, -2.92], "In7": [-2.44, 0.76, 1.62], "Al140": [0.86, 2.85, -0.61], "O227": [2.63, -1.15, -1.42], "Al237": [0.28, 1.03, -3.04], "O127": [-2.99, 1.5, -0.28], "O153": [-2.78, -1.04, -1.62], "As14": [1.52, -0.26, 3.03], "Al225": [2.99, 0.57, -1.61], "O165": [-0.28, -3.04, -1.61], "O126": [1.81, -3.0, 0.48], "As15": [-1.25, 2.62, 3.19], "As10": [-4.55, -0.16, 3.01]}}, "change of HSE06's formation energy in a cell of twice the area, eV": 0.03, "higher_forms_without_the_electronic_search": {"HSE06": [{"eV_higher": 0.07, "net_spin_moment_mu_B": 1, "new_bonds_angstrom": {"O169–H263": 0.98, "Al190–O228": 2.15}, "broken_bonds_angstrom": {"O169–Al221": 2.92}}], "r²SCAN": [{"eV_higher": 0.04, "net_spin_moment_mu_B": 1, "new_bonds_angstrom": {"O169–H263": 0.98, "Al190–O228": 2.14}, "broken_bonds_angstrom": {"O169–Al221": 2.91}}, {"eV_higher": 0.35, "net_spin_moment_mu_B": 1, "new_bonds_angstrom": {"In1–O126": 2.3, "Ga6–In7": 2.97, "O117–H263": 0.98}, "broken_bonds_angstrom": {"Ga6–O126": 3.64, "In7–O117": 3.25, "O165–Al213": 2.72}}, {"eV_higher": 0.59, "net_spin_moment_mu_B": 1, "new_bonds_angstrom": {"Ga6–O165": 2.01, "As14–H263": 1.51}, "broken_bonds_angstrom": {"Ga6–As14": 4.15, "O165–Al213": 2.95}}]}}, {"charge": "−1", "formation_energy_eV": {"HSE06": 0.57, "HISS": 0.58, "r²SCAN": 0.49}, "in_HSE06": {"net_spin_moment_mu_B": 0, "atoms": [{"atom": "H263", "bonds_angstrom": {"O117": 0.979}, "iao_charge": 0.4}, {"atom": "Ga6", "bonds_angstrom": {"O117": 1.919, "As14": 2.494, "As13": 2.506, "In7": 2.623}, "bond_angles_degrees": [101.8, 105.1, 109.4, 111.9, 113.8, 114.9], "iao_charge": 0.26, "iao_charge_in_the_clean_stack": 0.69}, {"atom": "O126", "bonds_angstrom": {"Al213": 1.776, "Al197": 1.807, "In1": 2.389}, "bond_angles_degrees": [90.1, 90.5, 111.0], "iao_charge": -0.93}, {"atom": "In7", "bonds_angstrom": {"O127": 2.108, "Ga6": 2.623, "As10": 2.668, "As15": 2.681}, "bond_angles_degrees": [97.6, 106.7, 107.5, 112.6, 113.9, 117.2], "iao_charge": 0.45}, {"atom": "O117", "bonds_angstrom": {"H263": 0.979, "Al135": 1.827, "Ga6": 1.919}, "bond_angles_degrees": [103.5, 107.6, 135.4], "iao_charge": -0.74, "iao_charge_in_the_clean_stack": -0.81}], "new_bonds_angstrom": {"In1–O126": 2.39, "Ga6–In7": 2.62, "O117–H263": 0.98}, "broken_bonds_angstrom": {"Ga6–O126": 3.82, "In7–O117": 3.55}, "largest_move_of_a_host_atom_angstrom": {"within 5 Å": 1.43, "beyond": 0.39}, "included_correction_for_periodic_images_eV": 0.04, "near_atoms_angstrom": {"O117": [-0.12, -1.23, 0.06], "H263": [0.57, -1.92, 0.03], "Ga6": [-0.6, -0.97, 1.9], "Al135": [-1.05, -1.49, -1.49], "O169": [-0.26, 1.83, -1.61], "O123": [2.31, 1.56, -0.37], "O253": [-0.36, -0.61, -2.91], "Al140": [0.85, 2.85, -0.62], "In7": [-2.48, 0.85, 1.72], "Al237": [0.28, 1.01, -3.01], "O227": [2.66, -1.21, -1.42], "O153": [-2.78, -1.01, -1.55], "O127": [-2.98, 1.53, -0.21], "Al225": [2.99, 0.52, -1.57], "As14": [1.39, -0.13, 3.15], "O165": [-0.41, -3.04, -1.74], "O126": [2.04, -3.27, 0.37], "Al197": [3.42, -2.2, -0.09], "As15": [2.72, 3.26], "As13": [-1.27, -3.07, 3.09], "Al213": [1.67, -4.43, -0.92], "As10": [-4.59, -0.09, 3.05], "In1": [3.56, -4.83, 1.35]}}, "change of HSE06's formation energy in a cell of twice the area, eV": 0.13, "higher_forms_without_the_electronic_search": {"r²SCAN": [{"eV_higher": 0.22, "net_spin_moment_mu_B": 0, "new_bonds_angstrom": {"In1–O126": 2.28, "Ga6–In7": 2.63, "O117–H263": 0.98}, "broken_bonds_angstrom": {"Ga6–O126": 3.86, "In7–O117": 3.33, "O165–Al213": 2.71}}, {"eV_higher": 0.54, "net_spin_moment_mu_B": 0, "new_bonds_angstrom": {"In1–O126": 2.27, "Ga6–In7": 2.62, "O169–H263": 1.07, "Al190–O228": 2.16}, "broken_bonds_angstrom": {"Ga6–O126": 3.81, "In7–O117": 3.29, "O165–Al213": 2.65, "O169–Al221": 2.8}}, {"eV_higher": 0.79, "net_spin_moment_mu_B": 0, "new_bonds_angstrom": {"O117–H263": 1.0}, "broken_bonds_angstrom": {"In7–O117": 3.12}}, {"eV_higher": 0.95, "net_spin_moment_mu_B": 0, "new_bonds_angstrom": {"In1–O126": 2.2, "Ga6–H263": 1.52}, "broken_bonds_angstrom": {"Ga6–O126": 3.07, "O165–Al213": 3.09}}, {"eV_higher": 1.04, "net_spin_moment_mu_B": 0, "new_bonds_angstrom": {"In7–H263": 1.76}, "broken_bonds_angstrom": {"In7–As10": 3.44}}]}}], "agreement_of_the_functionals": {"formation_energies_of_one_sign": "3 of 3"}, "run_times": ["r²SCAN relaxation in our DFT code (262 atoms): 176 s on 16 vCPUs (AMD EPYC).", "search of the defect's forms with the learned potential PET-MAD, 2 runs (263 atoms): 543 to 555 s each on 16 vCPUs (AMD EPYC).", "r²SCAN single point with a search for lower states in our DFT code (262 atoms): 114 s on 32 vCPUs (AMD EPYC).", "r²SCAN rough single points on the proposed forms in our DFT code, 8 runs (263 atoms): 181 to 316 s each on 16 vCPUs (AMD EPYC 9755, Intel Xeon 6975P-C).", "r²SCAN relaxation in our DFT code, 40 runs (262 to 263 atoms): 14 to 40 s each on one H100.", "relaxations with a learned potential, and not DFT, 6 runs (263 atoms): 11 to 27 s each on one shared H100.", "r²SCAN single point with a search for lower states in our DFT code, 5 runs (263 atoms): 15 to 26 s each on one H100.", "HSE06 relaxation in our DFT code (262 atoms): 330 s on 32 vCPUs (AMD EPYC).", "HSE06 single point with a search for lower states in our DFT code (262 atoms): 55 s on one H200.", "HSE06 relaxation in our DFT code, 7 runs (263 to 525 atoms): 23 to 149 s each on one H100.", "HSE06 single point with a search for lower states in our DFT code, 4 runs (263 atoms): 56 to 108 s each on one H100.", "HISS single point with a search for lower states in our DFT code, 4 runs (262 to 263 atoms): 69 to 124 s each on one H100.", "TASK single point with a search for lower states in our DFT code, 3 runs (263 atoms): 15 to 27 s each on one H100.", "TASK single point with a search for lower states in our DFT code (262 atoms): 143 s on 32 vCPUs (AMD EPYC).", "HSE06 relaxation in our DFT code (524 atoms): 81 s on one H200."]}